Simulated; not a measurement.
{"formula": "NbW", "space_group": "Cmmm", "property": "optical response and colour of a metal", "method": {"name": "r²SCAN", "program": "dft", "known_error": "In our tests on 21 metals, its reflectance near 633 nm missed the measured one by 4 percentage points in the median, but by 19 to 28 in copper, TiN and AuAl₂, and in an earlier test by 38 in VN."}, "notes": ["The spectrum is that of independent particles, without local fields or spin–orbit coupling. The free electrons' damping isn't calculated, but taken as 0.1 eV. The transitions between bands are smeared by 0.1 eV, and their lifetimes, which would smooth peaks and dips, are left out.", "A reflectance is a flat surface's at normal incidence, and the colour is that of its mirror reflection in daylight. They and ε are means over polarisations. The film is free-standing and has that mean ε, and the sunlight is AM1.5G. The sphere is far smaller than the wavelength, and a value for a range is a mean over photon energy.", "The lowest plasmon is taken as the first energy at which ε₁ rises through zero with an ε₂ under 2, or under 5 if that zero is sharp. The strongest peak of energy loss can lie far higher. Over 8 eV ε₁ often grazes zero, so the plasmon can be many eV wide, and another zero could have counted. Its energy hasn't been tested against measurement."], "values": {"unscreened_plasma_energy_of_free_electrons_eV": 8.05, "polarisation_of_plasmon_and_onset": "none, as they are those of the mean ε", "lowest_plasmon_eV": 10.6, "interband_onset_eV": null, "reflectance_percent": {"450 nm": 56, "550 nm": 58, "633 nm": 60, "650 nm": 61}, "permittivity_at_633_nm": {"ε1": -3.9, "ε2": 25}, "interband_ε2": {"0.5 eV": 41, "0.75 eV": 33, "1 eV": 26, "1.25 eV": 23, "1.5 eV": 24, "2 eV": 24, "3 eV": 20, "5 eV": 23}, "plasmonic_quality_−ε1/ε2_at_633_nm": 0.16, "colour_CIELAB": {"L*": 81, "a*": 1, "b*": 2, "C*": 2}, "sunlight_absorbed_by_an_opaque_piece_percent": 33, "daylight_through_a_10_nm_film_percent": 18, "width_of_hyperbolic_range_eV": 0.0, "absorption_of_a_small_sphere_in_water_um2_per_um3": {"400 to 700 nm": 12, "700 to 1350 nm": 4.3}, "mean_interband_ε2_from_800_to_2500_nm": 28}, "structure": {"cell": {"a": 3.218, "b": 4.546, "c": 4.579}, "sites": [["Nb", "2a", 0, 0, 0], ["W", "2c", 0.5, 0, 0.5]], "relaxed_in": "r²SCAN", "starting_structure": "a calculated one from the Materials Project"}, "ground_state": {"method": "r²SCAN", "program": "dft", "energy_above_hull_meV_per_atom": 18, "magnetic_order": "none"}, "notes_on_the_results": {"notes": ["The free electrons' plasma energy is 8.05 eV (8.0 along a, 8.0 along b and 8.1 along c). The mean ε₁ first rises through zero at 3.78 eV, but with an ε₂ of 14 that is too damped to count as a plasmon. The lowest zero that is sharp, or has little loss, is the plasmon at 10.60 eV.", "Up to 8 eV, the mean ε₂ of the transitions between bands has a local peak of 24 at 5.2 eV. It is already over 1 at 0.3 eV, the lowest energy that is looked at, so no onset is given. A clear window, in which it stays under 1 just above the plasmon, is looked for only where the plasmon lies under 5 eV.", "Between 0.5 and 5 eV, a small sphere of it in water absorbs with its most prominent peak at 3.88 eV, where its cross-section for each volume is 27 μm² per μm³ and ε is 0.23 + 14i for the polarisation that absorbs most. The sphere's plasmon needs ε₁ near −3.5 and a small ε₂.", "From 3.68 eV to 3.85 eV, ε₁ is negative for one polarisation and positive for another, and that is the widest of several such stretches. But to count as hyperbolic it has to be larger in size than ε₂ in both, and no such range is 0.05 eV wide. Within that stretch it comes nearest at 3.77 eV, where ε is −0.10 + 14i along a, −0.81 + 14i along b and 0.76 + 14i along c.", "The remaining notes are on the crystal's structure and ground state.", "The crystal lies 18 meV per atom above another structure of this formula, one from OQMD in space group Fd-3m."]}, "run_times": {"this_property": ["r²SCAN single point with independent-particle optics (2 atoms, 1,680 k-points, 21 empty bands): 3.0 min on 4 vCPUs (AMD EPYC)."]}}